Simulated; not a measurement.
{"material": "amorphous SiO₂/largely crystalline HfO₂ with an oxide layer of 75% Al and 25% Sr", "family": "dipole layers between amorphous silica and largely crystalline hafnia", "design": {"dopant": "Al", "codopant": "Sr", "share": 25}, "added_cations_1e14_per_cm2": {"Al": 5.44, "Sr": 1.81}, "method": "Learned potentials made this structure. NEP89 quenched the two films, and PET-MAD relaxed them, and then, with every mass set to 25 u, melted the middle of the stack at 5000 K, held it at 3200 K for 4.5 ps, cooled it to 1400 K in 9 ps and then to 100 K, and relaxed it. r²SCAN at 500 eV (PAW, Γ point, dipole correction) then relaxed it for up to 12 steps, towards 0.12 eV/Å. Atoms tagged 0 stayed where the potentials put them, and those tagged 2 moved as one body. The undoped stacks' and crystalline oxides' values were calculated beforehand in the DFT code, with the same PAW files. A threshold shift is the vacuum step of a blank, which is the same stack with a layer of HfO₂, less this stack's.", "check_against_measurements": "This method missed its check: for six elements, differences between mean shifts were 0.32 V off, where 0.25 was allowed and predicting no change gives 0.44. That supports a large change's direction, and not its size. The other quantities are unchecked. Measured with Al alone, in other stacks: +40 mV for each 10¹⁴/cm² (Suarez-Segovia et al., IEEE Electron Device Letters), and +0.12 V for 0.56 nm of its oxide (Zheng et al., IEEE Transactions on Electron Devices, 2022). Measured with Sr alone, in other stacks: the most negative of five caps of unknown dose (Kirsch et al., Applied Physics Letters, 2008), whose shifts were 0.25 to 0.6 V in size (Sivasubramani et al., VLSI Symposium 2007).", "limits": "There is no silicon channel, gate metal or fixed charge, and the layer was put at the interface by hand. The potentials have no explicit long-range electrostatics. PET-MAD's energies favour large dipoles more than r²SCAN's do, so it probably exaggerates differences between layers. The slab's free faces can set its gap. The melt's height is fixed by an assumed volume for each oxide, which the added thickness mostly repeats.", "note": "This is one small glass. Its step scatters from glass to glass by 0.6 to 1.2 V, depending on the layer, so only the mean of many is a prediction. A state's shares are as the DFT code divides it among the atoms, and another division would give other shares.", "zero_of_the_shifts": "The blank only adds HfO₂ to HfO₂, which should shift nothing, yet its vacuum step lies 0.26 ± 0.05 V from that of the stack with no layer, for an unknown cause. So the zero of these shifts is unsure by about that much, and those from the blank were mostly more negative than the measured ones. This layer's mean shift is negative from the blank and positive from the stack with no layer, so the calculation doesn't show which way it moves a threshold.", "threshold_shift_of_all_cells_V": {"mean": -0.218, "standard_error": 0.081, "cells": 128, "mean_from_the_stack_with_no_layer": 0.046}, "r2SCAN": {"vacuum_step_hafnia_less_silica_eV": -0.3, "slab_gap_eV": 4.439, "highest_filled_state_shares": {"O": 0.95, "Si": 0.0, "Hf": 0.04, "Al": 0.0, "Sr": 0.0}, "lowest_empty_state_shares": {"O": 0.6, "Si": 0.16, "Hf": 0.19, "Al": 0.03, "Sr": 0.02}, "threshold_shift_V": -0.434, "largest_force_left_eV_per_angstrom": 0.077, "dopants": {"Al": {"effective_coordination_number": 4.06, "oxygen_bond_angstrom": 1.769, "share_of_its_oxygens_on_Si": 0.48, "share_of_its_oxygens_on_Hf": 0.43}, "Sr": {"effective_coordination_number": 5.77, "oxygen_bond_angstrom": 2.596, "share_of_its_oxygens_on_Si": 0.75, "share_of_its_oxygens_on_Hf": 0.58}}, "Si_O_Si_bridges": 41, "oxygens_on_one_Si": 14, "O_O_bonds": 0}, "structure_from_the_learned_potentials": {"cell_angstrom": [10.5, 10.5, 29.0], "elements": "O O Si O O O O O O O Si O O O Si Si O O Si Si O O Si Si O O Si O Si Si O Si Si Si Si Si O Si Si O Si O Si O O O O O Si O O O O O O Si O O O O O O O Si O O Si O O O O O O Hf Hf Hf O O O Hf O O O O O Hf O O O Hf Hf Hf O O O Hf O O O O O Hf O O O O O O O Hf O O O O Hf O Hf O O Hf Hf O O O Hf O O O O O Hf O Hf Hf Hf Hf O Hf O O O Hf O Hf Al Al O O O Sr O Al O O O Al O O Al Al O Sr O", "tags": "1010001011010010111101101000001110001111111110101111000010000010000101112211222121112211111212222121121221212212111112122111222222211112111222211111111111111111111", "positions_angstrom": [[8.509, 8.608, 10.384], [10.096, 2.97, 6.377], [3.782, 8.017, 11.283], [10.276, 7.886, 8.5], [8.275, 9.634, 7.857], [0.673, 5.413, 7.619], [8.272, 4.197, 10.834], [6.567, 9.819, 5.712], [1.325, 6.238, 10.005], [1.597, 1.387, 14.987], [7.968, 6.648, 6.726], [7.081, 2.606, 14.991], [10.433, 0.871, 7.922], [6.603, 4.826, 8.718], [7.261, 9.034, 14.381], [10.237, 1.318, 6.367], [5.203, 3.468, 13.359], [1.095, 1.339, 12.445], [0.044, 0.681, 11.361], [1.627, 4.978, 10.974], [8.426, 7.992, 5.87], [4.119, 1.85, 11.486], [5.562, 3.176, 14.959], [3.906, 7.888, 8.276], [5.83, 3.584, 10.858], [9.047, 0.356, 5.742], [1.273, 0.52, 8.753], [5.052, 3.951, 6.896], [8.095, 9.594, 6.244], [8.754, 8.41, 8.809], [6.684, 1.501, 12.518], [5.536, 6.751, 12.172], [3.316, 2.512, 10.17], [2.573, 0.771, 6.213], [4.541, 2.48, 7.347], [5.128, 10.182, 6.377], [2.54, 8.492, 12.233], [0.601, 2.119, 13.91], [9.033, 8.655, 11.932], [5.682, 6.362, 13.715], [6.83, 4.724, 10.334], [7.847, 8.308, 13.016], [5.561, 2.562, 12.074], [2.855, 4.019, 10.557], [1.302, 6.828, 14.575], [2.347, 10.496, 7.648], [7.21, 7.946, 15.649], [4.578, 6.407, 8.127], [9.578, 3.396, 10.362], [0.33, 4.054, 11.102], [6.656, 6.103, 11.194], [9.598, 1.823, 10.693], [7.896, 7.128, 8.295], [5.435, 1.147, 7.059], [3.135, 2.264, 6.551], [9.962, 4.317, 7.339], [9.572, 10.166, 12.158], [4.354, 2.448, 8.954], [2.32, 7.533, 8.037], [6.473, 6.124, 6.369], [8.878, 5.3, 6.616], [1.109, 0.936, 5.532], [3.846, 8.548, 9.76], [0.96, 6.769, 8.513], [9.624, 3.639, 8.786], [4.681, 8.892, 7.262], [5.628, 5.337, 7.52], [1.997, 1.776, 9.558], [3.78, 10.468, 5.453], [10.218, 7.629, 12.236], [0.846, 3.71, 14.017], [0.726, 10.28, 10.123], [5.652, 5.653, 21.536], [6.907, 2.151, 23.118], [8.29, 3.73, 18.265], [8.337, 0.471, 18.334], [8.375, 5.655, 21.723], [5.653, 2.152, 21.536], [5.615, 0.402, 23.492], [3.141, 7.287, 18.158], [5.613, 7.408, 23.492], [4.208, 2.334, 18.019], [1.796, 4.012, 19.706], [8.011, 5.432, 17.36], [0.36, 3.904, 23.484], [9.491, 7.403, 22.011], [1.765, 7.487, 19.67], [9.662, 7.2, 19.342], [6.79, 9.548, 17.637], [2.922, 1.448, 16.591], [5.201, 9.032, 16.288], [6.909, 9.15, 23.118], [6.884, 4.001, 19.605], [3.127, 2.154, 21.732], [5.655, 9.148, 21.534], [9.49, 3.903, 22.01], [0.361, 0.403, 23.485], [9.627, 7.01, 16.179], [8.377, 9.152, 21.724], [4.447, 3.813, 19.98], [9.811, 0.397, 19.847], [4.239, 7.406, 22.022], [8.067, 10.371, 14.688], [8.056, 7.401, 23.541], [2.802, 3.903, 23.544], [4.544, 0.39, 19.944], [5.614, 3.906, 23.493], [4.029, 5.403, 18.185], [8.054, 3.903, 23.536], [1.652, 9.152, 23.117], [9.723, 4.068, 19.691], [0.36, 7.403, 23.485], [4.245, 8.995, 18.118], [1.622, 0.438, 18.635], [5.644, 5.631, 19.463], [3.638, 10.187, 15.915], [0.688, 2.189, 19.193], [0.403, 5.647, 21.528], [6.78, 7.281, 18.988], [1.653, 5.651, 23.116], [6.908, 5.653, 23.117], [1.432, 5.932, 17.526], [7.051, 0.343, 19.822], [4.366, 2.167, 15.372], [9.49, 0.404, 22.012], [3.125, 9.156, 21.732], [2.801, 0.404, 23.547], [3.125, 5.655, 21.73], [0.4, 2.151, 21.53], [8.056, 0.402, 23.539], [4.241, 0.404, 22.023], [1.835, 2.874, 17.597], [8.338, 7.573, 17.613], [0.621, 9.222, 19.053], [5.71, 9.216, 19.466], [4.241, 3.906, 22.021], [1.54, 8.442, 17.279], [5.645, 2.066, 19.427], [4.329, 7.243, 16.203], [0.402, 9.148, 21.53], [8.373, 2.152, 21.723], [1.654, 2.153, 23.116], [2.799, 7.403, 23.545], [0.65, 5.722, 19.421], [3.203, 3.784, 18.579], [7.867, 1.444, 13.937], [4.448, 7.333, 19.938], [7.074, 2.085, 17.921], [9.457, 9.316, 17.83], [7.978, 5.571, 14.859], [4.072, 6.405, 11.442], [1.832, 5.087, 14.134], [5.24, 8.385, 11.953], [9.51, 1.989, 13.859], [1.783, 5.702, 12.427], [0.828, 7.129, 16.302], [3.291, 4.945, 14.899], [5.775, 4.607, 15.72], [1.285, 7.379, 12.859], [4.68, 5.861, 15.15], [5.684, 9.474, 14.347], [3.625, 0.191, 13.532], [9.61, 2.125, 17.918]]}, "structure_after_r2SCAN": {"cell_angstrom": [10.5, 10.5, 29.0], "elements": "O O Si O O O O O O O Si O O O Si Si O O Si Si O O Si Si O O Si O Si Si O Si Si Si Si Si O Si Si O Si O Si O O O O O Si O O O O O O Si O O O O O O O Si O O Si O O O O O O Hf Hf Hf O O O Hf O O O O O Hf O O O Hf Hf Hf O O O Hf O O O O O Hf O O O O O O O Hf O O O O Hf O Hf O O Hf Hf O O O Hf O O O O O Hf O Hf Hf Hf Hf O Hf O O O Hf O Hf Al Al O O O Sr O Al O O O Al O O Al Al O Sr O", "tags": "1010001011010010111101101000001110001111111110101111000010000010000101112211222121112211111212222121121221212212111112122111222222211112111222211111111111111111111", "positions_angstrom": [[8.447, 8.624, 10.361], [10.096, 2.97, 6.377], [3.702, 7.988, 11.23], [10.276, 7.886, 8.5], [8.275, 9.634, 7.857], [0.673, 5.413, 7.619], [8.261, 4.193, 10.832], [6.567, 9.819, 5.712], [1.285, 6.218, 10.0], [1.389, 1.386, 14.862], [7.968, 6.648, 6.726], [6.934, 2.512, 14.96], [10.433, 0.871, 7.922], [6.603, 4.826, 8.718], [7.056, 9.019, 14.297], [10.237, 1.318, 6.367], [5.121, 3.382, 13.31], [0.993, 1.388, 12.363], [-0.037, 0.658, 11.317], [1.597, 4.944, 10.948], [8.426, 7.992, 5.87], [4.059, 1.813, 11.433], [5.395, 3.04, 14.92], [3.906, 7.888, 8.276], [5.825, 3.516, 10.832], [9.047, 0.356, 5.742], [1.273, 0.52, 8.753], [5.052, 3.951, 6.896], [8.095, 9.594, 6.244], [8.754, 8.41, 8.809], [6.618, 1.415, 12.452], [5.39, 6.65, 12.112], [3.286, 2.51, 10.139], [2.573, 0.771, 6.213], [4.541, 2.48, 7.347], [5.128, 10.182, 6.377], [2.434, 8.441, 12.142], [0.406, 2.137, 13.813], [8.948, 8.628, 11.916], [5.458, 6.209, 13.639], [6.804, 4.678, 10.33], [7.721, 8.313, 12.952], [5.508, 2.488, 12.032], [2.84, 4.016, 10.518], [1.15, 6.786, 14.484], [2.347, 10.496, 7.648], [6.874, 7.864, 15.482], [4.578, 6.407, 8.127], [9.547, 3.362, 10.35], [0.325, 3.983, 11.071], [6.577, 6.039, 11.194], [9.504, 1.778, 10.63], [7.896, 7.128, 8.295], [5.435, 1.147, 7.059], [3.135, 2.264, 6.551], [9.962, 4.317, 7.339], [9.553, 10.114, 12.142], [4.354, 2.448, 8.954], [2.32, 7.533, 8.037], [6.473, 6.124, 6.369], [8.878, 5.3, 6.616], [1.109, 0.936, 5.532], [3.832, 8.588, 9.737], [0.96, 6.769, 8.513], [9.624, 3.639, 8.786], [4.681, 8.892, 7.262], [5.628, 5.337, 7.52], [1.971, 1.794, 9.519], [3.78, 10.468, 5.453], [10.1, 7.556, 12.182], [0.552, 3.737, 13.952], [0.715, 10.276, 10.11], [5.273, 5.579, 21.29], [6.528, 2.077, 22.871], [7.957, 3.634, 17.981], [7.973, 0.388, 18.093], [7.996, 5.581, 21.476], [5.274, 2.078, 21.289], [5.236, 0.328, 23.246], [2.775, 7.234, 17.949], [5.234, 7.334, 23.245], [3.881, 2.29, 17.81], [1.418, 3.953, 19.472], [7.947, 5.351, 17.079], [-0.019, 3.83, 23.237], [9.112, 7.329, 21.764], [1.398, 7.385, 19.462], [9.287, 7.141, 19.166], [6.429, 9.503, 17.415], [2.657, 1.309, 16.477], [4.877, 8.923, 16.071], [6.53, 9.076, 22.871], [6.513, 3.975, 19.272], [2.748, 2.08, 21.485], [5.276, 9.074, 21.288], [9.111, 3.829, 21.763], [-0.018, 0.329, 23.238], [9.304, 7.096, 15.857], [7.998, 9.078, 21.477], [4.075, 3.744, 19.743], [9.46, 0.336, 19.61], [3.86, 7.332, 21.775], [7.926, 10.3, 14.68], [7.678, 7.327, 23.294], [2.423, 3.829, 23.297], [4.188, 0.319, 19.682], [5.235, 3.832, 23.246], [3.612, 5.332, 17.957], [7.675, 3.829, 23.29], [1.273, 9.078, 22.871], [9.342, 3.959, 19.449], [-0.019, 7.329, 23.238], [3.891, 8.932, 17.873], [1.288, 0.36, 18.442], [5.236, 5.554, 19.227], [3.298, 10.066, 15.679], [0.316, 2.11, 18.962], [0.024, 5.573, 21.281], [6.378, 7.142, 18.618], [1.274, 5.577, 22.87], [6.53, 5.579, 22.871], [1.024, 5.886, 17.286], [6.707, 0.269, 19.604], [4.202, 1.996, 15.248], [9.111, 0.33, 21.765], [2.746, 9.082, 21.485], [2.422, 0.33, 23.3], [2.746, 5.581, 21.484], [0.021, 2.077, 21.283], [7.677, 0.328, 23.292], [3.862, 0.33, 21.776], [1.502, 2.771, 17.386], [8.034, 7.482, 17.394], [0.252, 9.157, 18.878], [5.348, 9.159, 19.225], [3.862, 3.832, 21.774], [1.196, 8.414, 17.103], [5.311, 2.002, 19.201], [4.021, 7.132, 15.998], [0.023, 9.074, 21.283], [7.994, 2.078, 21.477], [1.275, 2.079, 22.869], [2.42, 7.329, 23.298], [0.264, 5.64, 19.183], [2.824, 3.709, 18.355], [7.72, 1.36, 13.903], [4.089, 7.284, 19.693], [6.715, 1.992, 17.699], [9.108, 9.23, 17.641], [7.799, 5.517, 14.634], [3.961, 6.363, 11.295], [1.628, 5.043, 14.11], [5.149, 8.288, 11.938], [9.336, 1.92, 13.716], [1.719, 5.656, 12.4], [0.484, 7.134, 16.111], [3.098, 4.743, 14.795], [5.569, 4.478, 15.691], [1.183, 7.331, 12.778], [4.455, 5.696, 15.075], [5.508, 9.541, 14.21], [3.382, 0.253, 13.406], [9.265, 2.027, 17.653]]}, "run_times": ["melt and quench of 2 cells with the learned potential PET-MAD, 64 runs (163 atoms): 3,071 to 5,896 s each on 4 vCPUs (AMD EPYC, Intel Xeon).", "r²SCAN relaxation, 128 runs (163 atoms): 116 to 960 s each on 16 vCPUs (AMD EPYC, Intel Xeon).", "HSE06 single point, 4 runs (163 atoms): 497 to 855 s each on 16 vCPUs (AMD EPYC, Intel Xeon)."]}